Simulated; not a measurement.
{"formula": "HfV2", "space_group": "I4_122", "property": "surface energy and work function", "of": {"face": "(0 0 1)", "terminations": ["2 V, with Hf at 0.86 Å beneath it as cut", "Hf, with 2 V at 0.86 Å beneath it as cut"]}, "method": {"name": "r²SCAN on a slab", "program": "dft", "known_error": "In our r²SCAN tests on four faces of Fe and Ni, work functions were 0.25 to 1.0 eV too low, and Fe's mean surface energy matched measurement; other magnets' are untested."}, "notes": ["The slab was started in the crystal's magnetic order, and no other was tried at the face.", "The surface stress is rough: in our test on one face of a metal, it went from 0.8 to 1.9 N/m with the mesh and the thickness.", "The moments are sizes, for each element's outermost atoms, however deep those lie. Each is within a sphere whose radius is about 0.4 of its atom's shortest bond, so a change in that bond at the face changes the value by that alone.", "The cut breaks 34.3 Hf–V (2.92 to 3.18 Å), 13.7 V–V (2.52 to 2.62 Å) and 6.9 Hf–Hf (3.20 Å) bonds per nm², for the two new faces together.", "The slab's two sides differ, so its energy and stress are their means, and any pair of numbers is in the order of the terminations.", "The slab is bare and stoichiometric. A learned potential (PET-OMat) chose its cut and starting positions, from which r²SCAN relaxed it, with its middle held. A reconstruction may have been missed, and no other thickness was tried.", "The values leave out spin–orbit coupling.", "The remaining notes are on the crystal's structure and ground state.", "A real form can lie above another if it is made at high pressure or temperature. DFT can also misrank two forms, as r²SCAN puts rutile above anatase, and hcp Co above bcc.", "r²SCAN can give a metal moments that are too large, or that the real one lacks, and can choose the wrong order."], "caution": "The crystal's structure or ground state is in some doubt; see the notes after the results.", "structure": {"cell": {"a": 5.402, "c": 6.893}, "sites": [["Hf", "4a", 0, 0, 0], ["V", "8f", 0.5085, 0.25, 0.125]], "relaxed_in": "r²SCAN", "starting_structure": "a measured one from the Crystallography Open Database", "slab": {"atoms": 24, "thickness_A": 13.8, "surface_cell": {"a": 5.4, "b": 5.4, "gamma": 90.0}}}, "values": {"mean_surface_energy_J_per_m2": 2.19, "work_function_eV": [3.75, 3.61], "mean_tensile_surface_stress_averaged_over_directions_N_per_m": 2.3, "outer_atoms_move_out_from_slab_middle_A": [{"V": -0.06}, {"Hf": -0.17}], "moment_within_spheres_of_topmost_atoms_μB": [{"V": 2.12}, {"V": 1.65}], "their_moment_within_spheres_in_the_crystal_μB": [{"V": 1.07}, {"V": 1.07}]}, "ground_state": {"method": "r²SCAN", "program": "dft", "energy_above_hull_meV_per_atom": 29, "magnetic_order": "antiferromagnetic"}, "notes_on_the_results": {"notes": ["Another cut of this face gives 2.09 J/m².", "The remaining notes are on the crystal's structure and ground state.", "The crystal's structure is within 0.1 Å of space group I4_1/amd.", "The crystal's relaxation began in space group Fd-3m with 6 atoms in the primitive cell, and didn't keep that symmetry.", "Another structure of this formula, one built by analogy with a form of ZrV₂, in space group P6_3/mmc, lies 8 meV per atom below the crystal.", "Against the structure on which the magnetic orders were first compared, the lowest one's relaxation strains the crystal by up to 6.9% and shifts atoms by up to 0.04 Å."]}, "run_times": {"this_property": ["The learned potential PET-OMat, first guess at the structure, which DFT may not use (12 atoms): 10 s on 4 vCPUs (AMD EPYC).", "The learned potential PET-OMat, screening and relaxations of candidate slabs, 4 runs (at most 96 atoms): from 51 s (1 face) to 3.4 min (12 faces) on 16 vCPUs (AMD EPYC), summing to 7.2 min.", "r²SCAN relaxation in a fixed cell, 5 runs (spin-polarised, cell with vacuum): from 3.8 min (24 atoms, 49 k-points, 5 steps) to 39 min (72 atoms, 15 k-points, 16 steps) on 16 vCPUs (AMD EPYC), summing to 71 min.", "r²SCAN single point, 10 runs (spin-polarised): from 47 s (12 atoms, 10×10×10 k-mesh) to 12 min (72 atoms, 32 k-points, cell with vacuum) on 16 vCPUs (AMD EPYC), summing to 42 min.", "Together these used 32 vCPU-hours.", "These runs were for 5 cuts of its faces together."]}}